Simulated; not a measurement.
{"formula": "ScPO4", "space_group": "I4_1/amd", "property": "relaxed structure and ground state", "method": {"name": "PBE", "program": "dft", "in_general": "The crystal is relaxed with density functional theory in a plane-wave PAW code, using PBE, a GGA functional, with spin. DFT starts from a learned potential's guess (PET-MAD or PET-OMat) where that lies near the starting structure, and from the starting structure too where the guess goes far. A few collinear magnetic orders are tried wherever a moment survives, and the relaxation keeps the starting symmetry unless such an order lowers it. All this is at 0 K, for perfectly ordered crystals, without zero-point energy, spin–orbit coupling, a Hubbard U or long-range dispersion forces."}, "values": {"volume_Å3_per_atom": 10.8, "density_g_per_cm3": 3.59, "formation_energy_eV_per_atom": -2.874, "band_gap_eV": 4.54, "least_direct_gap_eV": 4.74, "magnetic_order": "none"}, "structure": {"origin_choice": 2, "cell": {"a": 6.673, "c": 5.822}, "sites": [["Sc", "4a", 0, 0.75, 0.125], ["P", "4b", 0, 0.25, 0.375], ["O", "16h", 0, 0.0707, 0.205]], "relaxed_in": "PBE", "starting_structure": "a measured one from the Crystallography Open Database", "before_relaxation": {"space_group": "I4_1/amd", "origin_choice": 2, "cell": {"a": 6.589, "c": 5.806}, "sites": [["Sc", "4a", 0, 0.75, 0.125], ["P", "4b", 0, 0.25, 0.375], ["O", "16h", 0, 0.07, 0.2067]]}}, "measured": ["Measured at an unlisted temperature: a = 6.589 Å and c = 5.806 Å (Bernhard et al., American Mineralogist 83, 625, 1998; COD 9001949). The relaxed volume is 2.9% larger. In the measured cell, the relaxed fractional coordinates put every atom within 0.02 Å of its measured place."], "notes_on_the_results": {"notes": ["Relaxed ScPO₄: space group I4_1/amd, 12 atoms in the primitive cell, 10.80 Å³ per atom, 3.59 g/cm³", "Neighbours: Sc has 8 O (4 at 2.19 and 4 at 2.26 Å) [distorted ScO₈ triangular dodecahedron]. P has 4 O at 1.55 Å. O has 1 P at 1.55 Å and 2 Sc at 2.19 and 2.26 Å. The shortest Sc–Sc distance is 3.64 Å.", "Formation energy: −2.874 eV per atom, from hcp Sc (space group P6_3/mmc), black P (space group Cmce; measured enthalpies usually start from red P or else from white P, which lies higher) and O₂ molecules.", "Magnetism: no moments survive from a start with parallel spins.", "Band gap (PBE): 4.54 eV, indirect, from Γ to a point near k = (0.57, 0.43, 0.43). The least direct gap is 4.74 eV, at Γ. Here k is in the reciprocal axes of the conventional cell."]}, "run_times": {"this_calculation": ["PBE single point, 2 runs (12 atoms): 4 s (72 k-points, spin-polarised) and 5 s (7×7×7 k-mesh) on 4 vCPUs (Intel Xeon).", "PBE relaxation (12 atoms, 72 k-points, 7 steps): 6 s on 4 vCPUs (Intel Xeon).", "PBE single point with band energies, 2 runs (12 atoms, 4×4×4 k-mesh): 4 s (bands at 22 k-points) and 5 s (bands at 51 k-points) on 4 vCPUs (Intel Xeon).", "Together these used 96 vCPU-seconds."]}}